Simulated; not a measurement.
{"formula": "BaV13O18", "space_group": "P1", "property": "orbital make-up of the electronic states", "method": {"name": "r²SCAN+U (U = 1 eV on V), with Löwdin's projections of the states", "program": "our DFT code", "known_error": "In our tests on eleven compounds of Cr to Ni, VASP's U, which acts on other orbitals than our DFT code's, gave the d states 1 to 9 points more of the valence edge, in one made the lowest empty state another band's, and moved the d states' centre up by up to 0.4 eV and the anion's p down by up to 0.6 in the five where those were compared, while another choice of orbitals often changes a share by 10 to 60% of itself."}, "notes": ["Our DFT code projects the states on free atoms' orbitals, made orthogonal by Löwdin's method, and our own script averages over energy, so counts and shares are approximate.", "A shell's centre is the mean energy of the middle 80% of its filled states, over all its element's atoms, and its marks are the means around their 10% and 90% points. Its count includes its share of the bonds, so a formally empty shell has one too.", "What a shell has below the lowest energy that is counted, as in the 2s bands of N, O and F, is left out, so its count can be short.", "Energies are from the valence-band top, and states are counted down to −12 eV, or −17 for Ba 5p. A shell may have gaps between its marks, so its centre is a mean and needn't be a level. Weight in a distant band can pull a mark far out, and the centre too.", "The U lowers the filled states of the shell that it acts on and raises the empty ones, so these figures depend on its size.", "The shares of the highest filled and the lowest empty state are means over any states that are degenerate with them. Those within 0.3 eV can differ, since a flatter band nearby can outweigh that state.", "The rest of the states lies in shells that aren't named, such as most elements' outer s, or in no orbital, as between the atoms. Most metals' empty p shells aren't projected on, so their neighbours' counts and shares take in part of that weight.", "The empty d shell of Ba is projected on for the shares, and not for the counts.", "The d shell of Ba is wide enough to take in part of the neighbours' states, so its weight in the filled states can be too high.", "These states are calculated without spin–orbit coupling, which would split Ba 5p.", "The remaining notes are on the crystal's structure and ground state.", "In our tests on oxides, the gap in r²SCAN with a U missed measured ones by 0.5 eV on average, and was about as often too wide as too narrow.", "r²SCAN+U can choose the wrong magnetic order, or give one to a crystal that really has none."], "caution": "The crystal's structure or ground state is in some doubt; see the notes after the results.", "structure": {"cell": {"a": 7.229, "b": 7.701, "c": 7.815, "alpha": 111.2, "beta": 107.12, "gamma": 107.51}, "sites": [["Ba", "1a", 0.0013, -0.0004, -0.0065], ["V", "1a", 0.0845, 0.1961, 0.51], ["V", "1a", 0.1173, 0.6837, 0.1888], ["V", "1a", 0.2285, 0.637, 0.5716], ["V", "1a", 0.3427, 0.5753, 0.9411], ["V", "1a", 0.3988, 0.0536, 0.6295], ["V", "1a", 0.4435, 0.5144, 0.3136], ["V", "1a", 0.5091, 0.0128, 0.9999], ["V", "1a", 0.5729, 0.4906, 0.6805], ["V", "1a", 0.6104, 0.9571, 0.3686], ["V", "1a", 0.6592, 0.4191, 0.0528], ["V", "1a", 0.7688, 0.3697, 0.4241], ["V", "1a", 0.8894, 0.3271, 0.8091], ["V", "1a", 0.9351, 0.8123, 0.4885], ["O", "1a", 0.0629, 0.4596, 0.6734], ["O", "1a", 0.1131, 0.9462, 0.3636], ["O", "1a", 0.1755, 0.4349, 0.0534], ["O", "1a", 0.2197, 0.8963, 0.7361], ["O", "1a", 0.2742, 0.385, 0.4345], ["O", "1a", 0.3358, 0.8364, 0.0984], ["O", "1a", 0.3885, 0.336, 0.7829], ["O", "1a", 0.3991, 0.7746, 0.441], ["O", "1a", 0.4836, 0.2676, 0.1668], ["O", "1a", 0.5024, 0.7275, 0.8227], ["O", "1a", 0.6085, 0.2255, 0.5474], ["O", "1a", 0.6233, 0.6821, 0.221], ["O", "1a", 0.6854, 0.1609, 0.894], ["O", "1a", 0.737, 0.6357, 0.5698], ["O", "1a", 0.7874, 0.1029, 0.2658], ["O", "1a", 0.8344, 0.5765, 0.9442], ["O", "1a", 0.9015, 0.0694, 0.6247], ["O", "1a", 0.9487, 0.5416, 0.3243]], "relaxed_in": "r²SCAN+U (U = 1 eV on V)", "starting_structure": "a calculated one from the Materials Project"}, "values": {"filled_shells": {"Ba 5p": {"electrons_per_atom": 5.9, "centre_eV": -13.2, "lower_mark_eV": -13.2, "upper_mark_eV": -12.8}, "V 3d": {"electrons_per_atom": 3.3, "centre_eV": -2.48, "lower_mark_eV": -6.4, "upper_mark_eV": -0.3}, "O 2p": {"electrons_per_atom": 5.0, "centre_eV": -5.26, "lower_mark_eV": -6.9, "upper_mark_eV": -3.3}}, "shares_within_0.3_eV_of_the_valence_band_top_percent": {"V 3d": 84, "O 2p": 14, "the rest": 1}, "shares_within_0.3_eV_of_the_conduction_band_bottom_percent": {"V 3d": 86, "O 2p": 12, "the rest": 1}, "shares_of_the_highest_filled_state_percent": {"V 3d": 85, "O 2p": 14, "the rest": 1}, "shares_of_the_lowest_empty_state_percent": {"V 3d": 86, "O 2p": 13, "the rest": 1}}, "ground_state": {"method": "r²SCAN+U", "program": "our DFT code", "energy_above_hull_meV_per_atom": 2, "magnetic_order": "antiferromagnetic"}, "notes_on_the_results": {"notes": ["The highest energy at which Ba 5p holds most of the states is −13.14 eV, and the next band begins 5.25 eV above that.", "The remaining notes are on the crystal's structure and ground state.", "The electrons with a U may settle in several states, and this is the lowest that a search found in this cell."]}, "run_times": {"this_property": ["Our DFT code, r²SCAN+U single point with density of states, 2 runs (64 atoms, 48 k-points, 320-point k-mesh for the density of states, spin-polarised): 48 to 71 min each on 16 vCPUs (AMD EPYC).", "Of these, the runs added for the analysis of the shells (methods run: r²SCAN+U) used 19 vCPU-hours.", "Of these, the runs added for the analysis of the band edges (methods run: r²SCAN+U) used 13 vCPU-hours.", "A calculation may also rest on runs that weren't added for it."]}}